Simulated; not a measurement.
{"formula": "Cr2FeIr3", "space_group": "Cmmm", "property": "orbital make-up of the electronic states", "method": {"name": "r²SCAN, with Löwdin's projections of the states", "program": "our DFT code", "known_error": "In our tests on 61 crystals, our DFT code and VASP agreed within 0.05 eV on a centre and 1 point on a share nine times in ten, but another choice of orbitals often changes a share by 10 to 60% of itself, and typically moves a centre by 0.1 eV, or by 0.3 for an early metal's d and 0.7 for a metal's p."}, "notes": ["Our DFT code projects the states on free atoms' orbitals, made orthogonal by Löwdin's method, and our own script averages over energy, so counts and shares are approximate.", "A shell's centre is the mean energy of the middle 80% of its filled states, over all its element's atoms, and its marks are the means around their 10% and 90% points. Its count includes its share of the bonds, so a formally empty shell has one too.", "Energies are from the Fermi level, and states are counted down to −12 eV, or −17 for Cr 3d. A shell may have gaps between its marks, so its centre is a mean and needn't be a level. Weight in a distant band can pull a mark far out, and the centre too.", "Densities of states are of both spins, and are converged to about 5%, except beside narrow peaks and in dips. Those at the Fermi level are averaged over about 0.1 eV, so beside a steep edge they take in its tail.", "The rest of the states lies in shells that aren't named, such as most elements' outer s, or in no orbital, as between the atoms. Most metals' empty p shells aren't projected on, so their neighbours' counts and shares take in part of that weight.", "These states are calculated without spin–orbit coupling, which would split Ir 5d.", "The remaining notes are on the crystal's structure and ground state.", "r²SCAN can give a metal moments that are too large, or that the real one lacks, and can choose the wrong order.", "r²SCAN's large moments on Cr made several metals' volumes over 5% too large in our tests."], "structure": {"cell": {"a": 3.833, "b": 11.495, "c": 3.653}, "sites": [["Cr", "4i", 0, 0.3329, 0], ["Fe", "2a", 0, 0, 0], ["Ir", "2c", 0.5, 0, 0.5], ["Ir", "4j", 0, 0.1645, 0.5]], "relaxed_in": "r²SCAN", "starting_structure": "a calculated one from the Alexandria database"}, "values": {"filled_shells": {"Cr 3d": {"electrons_per_atom": 5.0, "centre_eV": -2.2, "lower_mark_eV": -5.1, "upper_mark_eV": -0.5}, "Fe 3d": {"electrons_per_atom": 6.5, "centre_eV": -3.47, "lower_mark_eV": -5.5, "upper_mark_eV": -1.0}, "Ir 5d": {"electrons_per_atom": 7.9, "centre_eV": -3.36, "lower_mark_eV": -5.7, "upper_mark_eV": -0.9}}, "states_at_the_fermi_level_per_eV_per_atom": 0.64, "mean_states_per_eV_per_atom_in_ranges_from_the_fermi_level": {"−1.5 to 0 eV": 1.17, "−0.3 to 0 eV": 0.85, "0 to 0.3 eV": 0.52, "0 to 1.5 eV": 0.77}, "shares_at_the_fermi_level_percent": {"Ir 5d": 45, "Cr 3d": 32, "Fe 3d": 10, "the rest": 12}, "states_at_the_fermi_level_per_eV_per_atom_of_its_element": {"Cr 3d": 0.62, "Fe 3d": 0.39, "Ir 5d": 0.57}}, "ground_state": {"method": "r²SCAN", "program": "our DFT code", "energy_above_hull_meV_per_atom": 0, "magnetic_order": "antiferromagnetic"}, "notes_on_the_results": {"notes": ["Within 1.5 eV of the Fermi level the density of states, per eV and atom and averaged over about 0.1 eV, is highest (1.47) at −0.85 eV. Within 1.5 eV of the Fermi level it is lowest (0.44) at +0.40 eV."]}, "run_times": {"this_property": ["Our DFT code, r²SCAN single point with density of states (12 atoms, 270 k-points, 1,836-point k-mesh for the density of states, spin-polarised): 47 s on 16 vCPUs (AMD EPYC)."]}}